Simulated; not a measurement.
{"formula": "Y6Te5S", "space_group": "C2/m", "property": "relaxed structure and formation energy", "method": {"name": "r²SCAN+rVV10", "program": "dft"}, "notes": ["A learned potential took the relaxation's first steps, and DFT finished it. No distortion of lower symmetry was looked for, except any that an order of spins or orbitals brings, so the crystal may be unstable against one.", "The values with spin–orbit coupling rest on a further run, with no atom moved. All the others leave it out.", "The hull is built from a list of measured and predicted phases of these elements, in the same method. Most of those were relaxed by a learned potential and then loosely by DFT, which in a few left the potential's cell as it was.", "In our tests the cohesive energies of 22 transition metals missed by 0.4 eV per atom on average, and a compound carries its elements' errors in proportion.", "The states at the Fermi level are averaged over about 0.1 eV.", "A label such as Y1 counts that element's sites, in the structure's order.", "The formation energy is relative to hcp Y (ferromagnetic in r²SCAN+rVV10, unlike the real metal; the moments lower that metal by about 40 meV per Y atom), trigonal Te and orthorhombic S₈.", "Our list of phases has no other structure of this formula, so none was compared."], "values": {"formation_energy_eV_per_atom": -1.692, "energy_above_hull_meV_per_atom": 21, "cohesive_energy_eV_per_atom": 5.16, "band_gap_eV": 0.0, "states_at_fermi_level_per_eV_per_atom": 0.17, "unenhanced_sommerfeld_coefficient_mJ_per_K2_per_mol_of_atoms": 0.41, "density_g_per_cm3": 6.0, "volume_Å3_per_atom": 27.74, "magnetic_order": "none", "formation_energy_with_spin_orbit_eV_per_atom": -1.684, "band_gap_with_spin_orbit_eV": 0.0, "states_at_fermi_level_with_spin_orbit_per_eV_per_atom": 0.17, "dimensions_of_bonding": 3, "is_polar": false, "nearest_neighbours_Å": {"Y–S": 2.66, "Y–Te": 3.04}, "neighbours": {"Y1": "1 S at 2.68 Å and 5 Te (2 at 3.08, 2 at 3.10 and 1 at 3.37 Å) [YSTe₅ octahedron, angles 82 to 97°]", "Y2": "1 S at 2.66 Å and 5 Te at 3.04 to 3.30 Å [YSTe₅ octahedron, angles 81 to 99°]", "Te1": "6 Y (4 at 3.05 and 2 at 3.37 Å)", "Te2": "6 Y (2 at 3.04, 2 at 3.10 and 2 at 3.30 Å)", "Te3": "6 Y (2 at 3.06 and 4 at 3.08 Å)", "S": "6 Y (4 at 2.66 and 2 at 2.68 Å)"}, "shortest_distances_of_other_pairs_Å": {"Y–Y": 3.74}, "lowest_mixture_of_other_formulas": [{"formula": "YTe", "space_group": "P6_3/mmc", "share_of_atoms": 0.667, "formation_energy_eV_per_atom": -1.578, "structure_is_by_analogy": true}, {"formula": "Y2TeS", "space_group": "P6_3/mmc", "share_of_atoms": 0.333, "formation_energy_eV_per_atom": -1.982, "structure_is_by_analogy": true}], "energy_above_that_mixture_meV_per_atom": 21}, "structure": {"cell": {"a": 7.443, "b": 12.849, "c": 7.377, "beta": 109.35}, "sites": [["Y", "4i", 0.2873, 0, 0.7308], ["Y", "8j", 0.2182, 0.3536, 0.7209], ["Te", "2a", 0, 0, 0], ["Te", "4g", 0, 0.322, 0], ["Te", "4h", 0, 0.1641, 0.5], ["S", "2d", 0, 0.5, 0.5]], "relaxed_in": "r²SCAN+rVV10", "before_relaxation": {"source": "a calculated one from the Alexandria database", "space_group": "C2/m", "cell": {"a": 7.485, "b": 12.937, "c": 7.417, "beta": 109.32}, "sites": [["Y", "4i", 0.2884, 0, 0.7323], ["Y", "8j", 0.2176, 0.3538, 0.7205], ["Te", "2a", 0, 0, 0], ["Te", "4g", 0, 0.3213, 0], ["Te", "4h", 0, 0.1637, 0.5], ["S", "2d", 0, 0.5, 0.5]]}}, "notes_on_the_results": {"notes": ["Through its 5 Te and 1 S, each Y shares edges with 12 Y, and corners with 6 Y (Y–S/Te–Y 165 to 180°).", "The YTe in the mixture lies 35 meV per atom below a measured form, which is in space group Fm-3m (COD 9008769).", "The relaxed crystal is itself among the listed phases, one from Alexandria.", "No lower state came from starting with parallel spins.", "It has no gap, as the valence and conduction bands overlap, by at least 0.31 eV.", "With spin–orbit coupling it has no gap, as the valence and conduction bands overlap by at least 0.31 eV. Without it there is none, as they overlap by at least 0.31 eV. The two overlaps come from different k-points, so a change in them needn't all be the coupling's."], "on_the_method": {"known_error": "On compounds with a large volume per atom in our tests, it missed measured formation enthalpies by 0.06 eV per atom and volumes by 1.7% on average. Its competing phases and elements may have used any of our builds. Put on one zero, their energies agreed within 0.13 meV per atom in nine of ten, but about one magnetic run in fifty ended in another state."}}, "run_times": {"relaxation_and_ground_state": ["The learned potential PET-MAD, first guess at the structure, which DFT may not use (12 atoms): 9 s on 4 vCPUs (AMD EPYC).", "r²SCAN+rVV10 single point (12 atoms, 3×3×3 k-mesh, spin-polarised): 26 s on 4 vCPUs (AMD EPYC).", "r²SCAN+rVV10 single point, 4 runs (12 atoms): from 7 s (96 k-points, light settings) to 16 s (96 k-points, spin-polarised, light settings) on 16 vCPUs, summing to 47 s.", "r²SCAN+rVV10 relaxation (12 atoms, 5×5×5 k-mesh, 5 steps): 14 s on 16 vCPUs (AMD EPYC).", "r²SCAN+rVV10 single point with band energies, 2 runs (12 atoms, 135 k-points): 11 s (bands at 32 k-points) and 18 s (bands at 211 k-points) on 16 vCPUs (AMD EPYC).", "r²SCAN+rVV10 single point with density of states (12 atoms, 4×4×4 k-mesh, 8×8×8 k-mesh for the density of states): 14 s on 16 vCPUs (AMD EPYC).", "r²SCAN+rVV10+SOC single point with density of states (12 atoms, 4×4×4 k-mesh, 8×8×8 k-mesh for the density of states): 59 s on 16 vCPUs (AMD EPYC).", "r²SCAN+rVV10+SOC single point with band energies (12 atoms, 4×4×4 k-mesh, bands at 9 k-points): 21 s on 16 vCPUs (AMD EPYC).", "Together these used 51 vCPU-minutes."]}}